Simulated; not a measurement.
{"formula": "Co2TiAl", "space_group": "Fm-3m", "property": "surface energy and work function", "of": {"face": "(1 0 0)", "terminations": ["2 Co, with TiAl at 1.42 Å beneath it as cut", "TiAl, with 2 Co at 1.42 Å beneath it as cut"]}, "method": {"name": "r²SCAN on a slab", "program": "dft", "known_error": "In our r²SCAN tests on four faces of Fe and Ni, work functions were 0.25 to 1.0 eV too low, and Fe's mean surface energy matched measurement; other magnets' are untested."}, "notes": ["Those differ slightly, which adds to the error of any difference between the runs, and can by itself fail a check.", "The slab was started in the crystal's magnetic order, and no other was tried at the face.", "The surface stress is rough: in our test on one face of a metal, it went from 0.8 to 1.9 N/m with the mesh and the thickness.", "The moments are sizes, for each element's outermost atoms, however deep those lie. Each is within a sphere whose radius is about 0.4 of its atom's shortest bond, so a change in that bond at the face changes the value by that alone.", "The cut breaks 23.1 Co–Al (2.52 Å), 23.1 Co–Ti (2.52 Å), 11.6 Co–Co (2.85 Å) and 11.6 Ti–Al (2.85 Å) bonds per nm², for the two new faces together.", "The slab's two sides differ, so its energy and stress are their means, and any pair of numbers is in the order of the terminations.", "The slab is bare and stoichiometric. A learned potential (PET-OMat) chose its cut and starting positions, from which r²SCAN relaxed it, with its middle held. A reconstruction may have been missed, and no other thickness was tried.", "The remaining notes are on the crystal's structure and ground state.", "r²SCAN can give a metal moments that are too large, or that the real one lacks, and can choose the wrong order."], "caution": "The crystal's structure or ground state is in some doubt; see the notes after the results.", "structure": {"cell": {"a": 5.82}, "sites": [["Co", "8c", 0.25, 0.25, 0.25], ["Ti", "4a", 0, 0, 0], ["Al", "4b", 0.5, 0.5, 0.5]], "relaxed_in": "r²SCAN", "starting_structure": "a calculated one from the Materials Project", "slab": {"atoms": 16, "thickness_A": 11.4, "surface_cell": {"a": 4.16, "b": 4.16, "gamma": 90.0}}}, "values": {"mean_surface_energy_J_per_m2": 2.94, "work_function_eV": [4.35, 3.73], "mean_tensile_surface_stress_averaged_over_directions_N_per_m": 3.1, "outer_atoms_move_out_from_slab_middle_A": [{"Co": -0.04}, {"Ti": 0.0, "Al": 0.0}], "moment_within_spheres_of_topmost_atoms_μB": [{"Co": 1.51}, {"Co": 1.3}], "their_moment_within_spheres_in_the_crystal_μB": [{"Co": 1.11}, {"Co": 1.11}]}, "ground_state": {"method": "r²SCAN", "program": "dft", "energy_above_hull_meV_per_atom": 0, "magnetic_order": "antiferromagnetic"}, "notes_on_the_results": {"notes": ["Another cut of this face gives 3.03 J/m².", "The remaining notes are on the crystal's structure and ground state.", "In its magnetic order, a distortion strains the crystal by up to 2.2%, which is averaged out in the structure that is given."]}, "run_times": {"this_property": ["The learned potential PET-OMat, first guess at the structure, which DFT may not use (8 atoms): 9 s on 4 vCPUs (AMD EPYC).", "The learned potential PET-OMat, screening and relaxations of candidate slabs, 3 runs (at most 96 atoms): from 35 s (1 face) to 88 s (7 faces) on 16 vCPUs (AMD EPYC), summing to 2.8 min.", "r²SCAN relaxation in a fixed cell, 4 runs (spin-polarised, cell with vacuum): from 24 s (16 atoms, 81 k-points, 5 steps) to 2.3 min (32 atoms, 54 k-points, 6 steps) on 16 vCPUs (AMD EPYC), summing to 4.6 min.", "r²SCAN single point, 11 runs (spin-polarised): from 13 s (8 atoms, 2,028 k-points) to 5.4 min (32 atoms, 104 k-points, cell with vacuum) on 16 vCPUs, summing to 18 min.", "r²SCAN relaxation in a fixed cell (64 atoms, 27 k-points, spin-polarised, cell with vacuum, 5 steps): 33 min on 16 vCPUs (AMD EPYC).", "r²SCAN relaxation in a fixed cell (32 atoms, 54 k-points, spin-polarised, cell with vacuum, 5 steps): 32 min on 32 vCPUs (AMD EPYC).", "r²SCAN relaxation in a fixed cell, with its SCF unconverged (32 atoms, 54 k-points, spin-polarised, cell with vacuum): 14 min on 16 vCPUs (AMD EPYC).", "Together these used 36 vCPU-hours.", "These runs were for 6 cuts of its faces together."]}}